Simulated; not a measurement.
{"formula": "RuP3O9", "space_group": "P-1", "property": "relaxed structure and formation energy", "method": {"name": "r²SCAN", "program": "our DFT code", "known_error": "On oxides and halides in our tests, it missed measured formation enthalpies by 0.07 eV per atom and volumes by 1% on average. Its competing phases and elements may have used any of our builds. Put on one zero, their energies agreed within 0.13 meV per atom in nine of ten, but about one magnetic run in fifty ended in another state."}, "notes": ["A learned potential took the relaxation's first steps, and DFT finished it. No distortion of lower symmetry was looked for, except any that an order of spins or orbitals brings, so the crystal may be unstable against one.", "The hull is built from a list of measured and predicted phases of these elements, in the same method. Most of those were relaxed by a learned potential and then loosely by DFT, which in a few left the potential's cell as it was.", "In our tests the cohesive energies of 22 transition metals missed by 0.4 eV per atom on average, and a compound carries its elements' errors in proportion.", "A label such as Ru1 counts that element's sites, in the structure's order.", "The formation energy is relative to hcp Ru, black P (measured enthalpies usually start from red P or else from white P, which lies higher) and O₂ molecules.", "The calculation leaves out spin–orbit coupling, which is strong on Ru, and can change or remove the moments, and with them the order and any gap.", "r²SCAN can choose the wrong magnetic order, or give one to a crystal that really has none."], "caution": "Some of these results are doubtful; see the notes after them.", "values": {"formation_energy_eV_per_atom": -2.009, "energy_above_hull_meV_per_atom": 0, "cohesive_energy_eV_per_atom": 5.24, "band_gap_eV": 0.85, "gap_is_direct": false, "least_direct_gap_eV": 0.91, "density_g_per_cm3": 3.07, "volume_Å3_per_atom": 14.05, "magnetic_order": "ferrimagnetic", "kind_of_order_is_decided_in_this_method": true, "net_moment_μB_per_formula_unit": 0.0, "dimensions_of_bonding": 3, "is_polar": false, "nearest_neighbours_Å": {"P–O": 1.49, "Ru–O": 2.03}, "neighbours": {"Ru1 and Ru2": "6 O at 2.03 to 2.08 Å [RuO₆ octahedron, angles 86 to 94°]", "P1, P2 and P3": "4 O at 1.49 to 1.61 Å", "O1, O2, O3, O4, O5 and O6": "1 P at 1.49 to 1.50 Å and 1 Ru at 2.03 to 2.08 Å (P–O–Ru 124 to 131°)", "O7, O8 and O9": "2 P at 1.58 to 1.61 Å (131 to 138° apart)"}, "lowest_mixture_of_other_formulas": [{"formula": "RuP2O7", "space_group": "P-1", "share_of_atoms": 0.577, "formation_energy_eV_per_atom": -1.935, "structure_is_from": "OQMD"}, {"formula": "P2O5", "space_group": "Pnma", "share_of_atoms": 0.404, "formation_energy_eV_per_atom": -2.118, "structure_is_from": "the Materials Project"}, {"formula": "Ru", "share_of_atoms": 0.019}], "energy_above_that_mixture_meV_per_atom": -37}, "structure": {"cell": {"a": 5.049, "b": 7.046, "c": 10.404, "alpha": 98.75, "beta": 92.12, "gamma": 91.81}, "sites": [["Ru", "1a", 0, 0, 0], ["Ru", "1g", 0, 0.5, 0.5], ["P", "2i", 0.2417, 0.3059, 0.2316], ["P", "2i", 0.473, 0.0498, 0.8214], ["P", "2i", 0.4982, 0.3372, 0.642], ["O", "2i", 0.0915, 0.2943, 0.3519], ["O", "2i", 0.0887, 0.2635, 0.1038], ["O", "2i", 0.1837, 0.077, 0.8447], ["O", "2i", 0.2048, 0.363, 0.6274], ["O", "2i", 0.3343, 0.8767, 0.0693], ["O", "2i", 0.339, 0.6623, 0.4744], ["O", "2i", 0.383, 0.5112, 0.2371], ["O", "2i", 0.4608, 0.859, 0.3052], ["O", "2i", 0.4888, 0.1709, 0.2319]], "relaxed_in": "r²SCAN", "before_relaxation": {"source": "a calculated one from the Materials Project", "space_group": "P-1", "cell": {"a": 5.046, "b": 6.996, "c": 10.342, "alpha": 98.71, "beta": 92.42, "gamma": 92.33}, "sites": [["Ru", "1a", 0, 0, 0], ["Ru", "1g", 0, 0.5, 0.5], ["P", "2i", 0.2406, 0.313, 0.2287], ["P", "2i", 0.4726, 0.0423, 0.8187], ["P", "2i", 0.4971, 0.3299, 0.6393], ["O", "2i", 0.0844, 0.2987, 0.3467], ["O", "2i", 0.0947, 0.2701, 0.098], ["O", "2i", 0.1838, 0.0672, 0.8413], ["O", "2i", 0.2046, 0.3558, 0.6243], ["O", "2i", 0.3339, 0.879, 0.072], ["O", "2i", 0.3404, 0.6659, 0.4769], ["O", "2i", 0.3827, 0.5203, 0.2378], ["O", "2i", 0.4647, 0.8687, 0.3097], ["O", "2i", 0.4872, 0.1792, 0.2317]]}}, "notes_on_the_results": {"notes": ["Through its 6 O, each Ru shares corners with 6 P. Through its 4 O, each P shares corners with 2 Ru and 2 P (P–O–P 131 to 138°).", "Only estimates put some other structures of this formula higher, so one may still be lower. They rest on stored DFT results in VASP's r²SCAN and VASP's r²SCAN+rVV10, shifted by a fit to the scale of our DFT code's r²SCAN. Only the shift depends on structures that a learned potential relaxed. The nearest are in space groups C2/c and P2_1/c, and are estimated to lie about 20 and 25 meV per atom higher.", "The relaxed crystal is itself among the listed phases, one from the Materials Project, and the Materials Project or the COD lists a sample in its space group.", "Its opposed Ru moments are equal, as in an antiferromagnet, and it counts as ferrimagnetic only because no symmetry relates their sites.", "The band gap is indirect, from the zone-boundary point k = (0.5, −0.5, 0.5) to Γ. Both edges of the gap belong to the spin of the positive moments. The least direct gap within one spin lies at a point near k = (−0.51, 0.35, 0.26). Here k is in the reciprocal axes of the conventional cell.", "Without a U, the gap in r²SCAN of a compound with moments on an open d shell can be several times too narrow."]}, "run_times": {"relaxation_and_ground_state": ["The learned potential PET-MAD, first guess at the structure, which DFT may not use (26 atoms): 16 s on 4 vCPUs (AMD EPYC).", "Our DFT code, r²SCAN single point, 22 runs: from 9 s (26 atoms, 60 k-points, light settings) to 52 s (52 atoms, 64 k-points, spin-polarised) on 16 vCPUs (AMD EPYC), summing to 9.1 min.", "Our DFT code, r²SCAN relaxation (26 atoms, 64 k-points, spin-polarised, 6 steps): 37 s on 16 vCPUs (AMD EPYC).", "Our DFT code, r²SCAN single point with band energies, 2 runs (26 atoms, 128 k-points, spin-polarised): 40 s (bands at 62 k-points) and 60 s (bands at 200 k-points) on 16 vCPUs (AMD EPYC).", "Together these used 3.1 vCPU-hours."]}}